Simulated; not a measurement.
{"formula": "Ti3Ta3Sb2", "space_group": "R32", "property": "plasma frequency and Fermi velocity", "method": {"name": "r²SCAN", "program": "The DFT code and BoltzTraP2 26.3.1", "known_error": "In our tests on 28 metals, its plasma frequencies missed the measured ones by 13% in the median and were mostly too high, most of all in the magnets Fe and FeSn, at 1.7 and 2.6 times the measured."}, "notes": ["BoltzTraP2 interpolated the bands from 170 irreducible k-points. The sums over the Fermi surface are at 300 K, without spin–orbit coupling. The plasma frequency is Drude's, unscreened. All electrons are taken to have one mean free path λ, which isn't calculated. Correlations that make electrons heavier are left out."], "values": {"plasma_frequency_eV": 3.48, "rms_fermi_velocity_1e5_m_per_s": 2.79, "resistivity_times_mean_free_path_1e-16_ohm_m2": 12.1, "lowest_plasma_frequency_eV": 3.45, "highest_plasma_frequency_eV": 3.55, "resistivity_times_mean_free_path_along_best_axis_1e-16_ohm_m2": 11.6, "resistivity_times_mean_free_path_along_worst_axis_1e-16_ohm_m2": 12.3}, "structure": {"cell": {"a": 7.417, "c": 9.024}, "sites": [["Ti", "9d", 0.7394, 0, 0], ["Ta", "9e", 0.2438, 0, 0.5], ["Sb", "6c", 0, 0, 0.241]], "relaxed_in": "r²SCAN", "starting_structure": "a calculated one from the Open Quantum Materials Database"}, "ground_state": {"method": "r²SCAN", "program": "dft", "energy_above_hull_meV_per_atom": 83, "magnetic_order": "none"}, "notes_on_the_results": {"notes": ["The plasma frequency is 3.45 eV in the ab plane and 3.55 along c, with a root mean square of 3.48. On their own k-mesh, these sums have 1.07 states per eV and atom at the Fermi level.", "The resistivity times λ is 12.3 × 10⁻¹⁶ Ω m² in the ab plane and 11.6 along c, with a harmonic mean of 12.1."]}, "run_times": {"this_property": ["r²SCAN single point with band energies (8 atoms, 500 k-points, bands at 58 k-points): 20 s on 4 vCPUs (AMD EPYC).", "r²SCAN single point with band energies, 2 runs (8 atoms, 500 k-points): 10 s (bands at 170 k-points) and 19 s (bands at 320 k-points) on 16 vCPUs.", "BoltzTraP2, band interpolation and Boltzmann transport, 2 runs (8 atoms): 5 s (8 bands, 58 irreducible k-points) and 5 s (9 bands, 170 irreducible k-points) on 4 vCPUs (AMD EPYC).", "Together these used 9.7 vCPU-minutes."]}}